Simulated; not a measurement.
{"formula": "Na6VF12", "space_group": "P-1", "property": "relaxed structure and formation energy", "method": {"name": "r²SCAN", "program": "dft", "known_error": "On oxides and halides in our tests, it missed measured formation enthalpies by 0.07 eV per atom and volumes by 1% on average. Its competing phases and elements may have used any of our builds. Put on one zero, their energies agreed within 0.13 meV per atom in nine of ten, but about one magnetic run in fifty ended in another state."}, "notes": ["A learned potential took the relaxation's first steps, and DFT finished it. No distortion of lower symmetry was looked for, except any that an order of spins or orbitals brings, so the crystal may be unstable against one.", "The hull is built from a list of measured and predicted phases of these elements, in the same method. Most of those were relaxed by a learned potential and then loosely by DFT, which in a few left the potential's cell as it was.", "In our tests the cohesive energies of 22 transition metals missed by 0.4 eV per atom on average, and a compound carries its elements' errors in proportion.", "A label such as Na1 counts that element's sites, in the structure's order.", "The formation energy is relative to bcc Na, bcc V and F₂ molecules.", "Our list of phases has no other structure of this formula, so none was compared.", "Its gap is called direct or indirect in the zone of the magnetic cell, which is twice as large as the crystal's primitive cell and folds its bands.", "Where the moments lie on non-metals, the gap in r²SCAN can be far narrower than a hybrid functional's.", "r²SCAN can choose the wrong magnetic order, or give one to a crystal that really has none."], "caution": "Some of these results are doubtful; see the notes after them.", "structure": {"cell": {"a": 6.2, "b": 6.212, "c": 6.924, "alpha": 74.04, "beta": 83.6, "gamma": 89.83}, "sites": [["Na", "2i", 0.1053, 0.3555, 0.383], ["Na", "2i", 0.3511, 0.6433, 0.8444], ["Na", "2i", 0.4691, 0.7451, 0.351], ["V", "1a", 0, 0, 0], ["F", "2i", 0.0167, 0.2629, 0.0566], ["F", "2i", 0.0543, 0.8669, 0.2514], ["F", "2i", 0.2361, 0.5234, 0.5998], ["F", "2i", 0.284, 0.0183, 0.9146], ["F", "2i", 0.3568, 0.5473, 0.1663], ["F", "2i", 0.4099, 0.1051, 0.4051]], "relaxed_in": "r²SCAN", "before_relaxation": {"source": "a calculated one from the Alexandria database", "space_group": "R-3", "cell": {"a": 10.177, "c": 9.525}, "sites": [["Na", "18f", 0.0209, 0.2323, 0.634], ["V", "3a", 0, 0, 0], ["F", "18f", 0.0176, 0.2257, 0.3941], ["F", "18f", 0.0228, 0.1564, 0.8903]]}}, "values": {"formation_energy_eV_per_atom": -2.776, "energy_above_hull_meV_per_atom": 56, "cohesive_energy_eV_per_atom": 3.92, "band_gap_eV": 0.97, "gap_is_direct": false, "least_direct_gap_eV": 0.98, "density_g_per_cm3": 2.72, "volume_Å3_per_atom": 13.4, "magnetic_order": "antiferromagnetic", "kind_of_order_is_decided_in_this_method": false, "net_moment_μB_per_formula_unit": 0.0, "dimensions_of_bonding": 3, "is_polar": false, "nearest_neighbours_Å": {"V–F": 1.78, "F–F": 2.01, "Na–F": 2.15}, "neighbours": {"Na1": "6 F at 2.15 to 2.61 Å [1 more F at 3.08 Å]", "Na2 and Na3": "7 F (6 at 2.15 to 2.53 and 1 at 2.79 to 3.08 Å) [more F from 3.55 Å]", "V": "6 F (2 at 1.78 and 4 at 1.79 Å) [VF₆ octahedron]", "F1": "1 V at 1.79 Å and 3 Na (1 at 2.42, 1 at 2.60 and 1 at 3.08 Å)", "F2 and F4": "1 V at 1.78 to 1.79 Å and 2 Na at 2.41 to 2.79 Å", "F3": "5 Na at 2.21 to 2.46 Å", "F5": "4 Na (2 at 2.15 and 2 at 2.17 Å)", "F6": "1 F at 2.01 Å and 4 Na at 2.33 to 2.43 Å"}, "shortest_distances_of_other_pairs_Å": {"Na–Na": 2.94, "Na–V": 3.4}, "lowest_mixture_of_other_formulas": [{"formula": "NaF", "space_group": "Fm-3m", "share_of_atoms": 0.526, "formation_energy_eV_per_atom": -2.951, "structure_is_from": "the Materials Project"}, {"formula": "NaVF6", "space_group": "Pnma", "share_of_atoms": 0.421, "formation_energy_eV_per_atom": -3.029, "structure_is_from": "the Materials Project"}, {"formula": "F2", "space_group": "C2/c", "share_of_atoms": 0.053, "formation_energy_eV_per_atom": -0.048, "structure_is_from": "the Materials Project"}], "energy_above_that_mixture_meV_per_atom": 56}, "notes_on_the_results": {"notes": ["The crystal's relaxation began in space group R-3 with 19 atoms in the primitive cell, and didn't keep that symmetry.", "Through its 6 F, Na1 shares edges with 7 Na, and corners with 3 Na (Na–F–Na 135 to 172°) and 2 V. Through its 7 F, Na2 shares edges with 8 Na and 1 V, and corners with 2 Na and 1 V. Through its 7 F, Na3 shares edges with 8 Na, and corners with 3 Na and 2 V. Through its 6 F, V shares edges with 2 Na, and corners with 10 Na.", "Against the structure on which the magnetic orders were first compared, the lowest one's relaxation strains the crystal by up to 15.1% and shifts atoms by up to 0.85 Å.", "Relaxed from the crystal's structure, a start with parallel spins ends as low or lower, so the magnetic order is in doubt."]}, "run_times": {"relaxation_and_ground_state": ["The learned potential PET-OMat, first guess at the structure, which DFT may not use (19 atoms): 7 s on 4 vCPUs (AMD EPYC).", "r²SCAN single point, 2 runs (19 atoms): 14 s (100 k-points, light settings) and 22 s (54 k-points, spin-polarised) on 4 vCPUs (Intel Xeon).", "r²SCAN single point, 19 runs (spin-polarised): from 8 s (19 atoms, 100 k-points, light settings) to 2.1 min (38 atoms, 175 k-points) on 16 vCPUs, summing to 12 min.", "r²SCAN relaxation, 4 runs (spin-polarised): from 41 s (19 atoms, 160 k-points, 6 steps) to 8.6 min (38 atoms, 175 k-points, 21 steps) on 16 vCPUs (Intel Xeon), summing to 13 min.", "r²SCAN single point with band energies, 2 runs (38 atoms, 175 k-points, spin-polarised): 80 s (bands at 60 k-points) and 2.5 min (bands at 155 k-points) on 16 vCPUs (Intel Xeon).", "Together these used 7.5 vCPU-hours."]}}